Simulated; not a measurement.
{"formula": "ScRhInAl4", "space_group": "P4/mmm", "property": "orbital make-up of the electronic states", "method": {"name": "r²SCAN, with Löwdin's projections of the states", "program": "our DFT code", "known_error": "In our tests on 61 crystals, our DFT code and VASP agreed within 0.05 eV on a centre and 1 point on a share nine times in ten, but another choice of orbitals often changes a share by 10 to 60% of itself, and typically moves a centre by 0.1 eV, or by 0.3 for an early metal's d and 0.7 for a metal's p."}, "notes": ["Our DFT code projects the states on free atoms' orbitals, made orthogonal by Löwdin's method, and our own script averages over energy, so counts and shares are approximate.", "A shell's centre is the mean energy of the middle 80% of its filled states, over all its element's atoms, and its marks are the means around their 10% and 90% points. Its count includes its share of the bonds, so a formally empty shell has one too.", "Energies are from the Fermi level, and states are counted down to −12 eV, or −17 for Sc 3d, In 5s, In 5p and Al 3p. A shell may have gaps between its marks, so its centre is a mean and needn't be a level. Weight in a distant band can pull a mark far out, and the centre too.", "Densities of states are of both spins, and are converged to about 5%, except beside narrow peaks and in dips. Those at the Fermi level are averaged over about 0.1 eV, so beside a steep edge they take in its tail.", "The rest of the states lies in shells that aren't named, such as most elements' outer s, or in no orbital, as between the atoms. Most metals' empty p shells aren't projected on, so their neighbours' counts and shares take in part of that weight.", "The d shell of Sc is wide enough to take in part of the neighbours' states, so its weight in the filled states and at the Fermi level can be too high.", "These states are calculated without spin–orbit coupling, which would split In 5p."], "structure": {"cell": {"a": 4.271, "c": 6.812}, "sites": [["Sc", "1a", 0, 0, 0], ["Rh", "1b", 0, 0, 0.5], ["In", "1c", 0.5, 0.5, 0], ["Al", "4i", 0, 0.5, 0.3042]], "relaxed_in": "r²SCAN", "starting_structure": "a calculated one from the Open Quantum Materials Database"}, "values": {"filled_shells": {"Sc 3d": {"electrons_per_atom": 2.1, "centre_eV": -2.08, "lower_mark_eV": -5.6, "upper_mark_eV": -0.4}, "Rh 4d": {"electrons_per_atom": 8.5, "centre_eV": -3.62, "lower_mark_eV": -5.3, "upper_mark_eV": -1.8}, "In 5s": {"electrons_per_atom": 1.0, "centre_eV": -6.48, "lower_mark_eV": -9.3, "upper_mark_eV": -3.3}, "In 5p": {"electrons_per_atom": 2.3, "centre_eV": -3.57, "lower_mark_eV": -7.5, "upper_mark_eV": -1.1}, "Al 3p": {"electrons_per_atom": 2.1, "centre_eV": -3.78, "lower_mark_eV": -7.7, "upper_mark_eV": -0.9}}, "states_at_the_fermi_level_per_eV_per_atom": 0.28, "mean_states_per_eV_per_atom_in_ranges_from_the_fermi_level": {"−1.5 to 0 eV": 0.34, "−0.3 to 0 eV": 0.28, "0 to 0.3 eV": 0.26, "0 to 1.5 eV": 0.38}, "shares_at_the_fermi_level_percent": {"Al 3p": 38, "Sc 3d": 30, "Rh 4d": 13, "In 5p": 8, "the rest": 11}, "states_at_the_fermi_level_per_eV_per_atom_of_its_element": {"Sc 3d": 0.59, "Rh 4d": 0.26, "In 5s": 0.006, "In 5p": 0.17, "Al 3p": 0.19}}, "ground_state": {"method": "r²SCAN", "program": "our DFT code", "energy_above_hull_meV_per_atom": 30, "magnetic_order": "none"}, "notes_on_the_results": {"notes": ["Within 1.5 eV of the Fermi level the density of states, per eV and atom and averaged over about 0.1 eV, is highest (0.66) at the upper end of that range. Within 1.5 eV of the Fermi level it is lowest (0.25) at +0.25 eV."]}, "run_times": {"this_property": ["Our DFT code, r²SCAN single point with density of states (7 atoms, 320 k-points, 2,250-point k-mesh for the density of states): 44 s on 4 vCPUs (Intel Xeon)."]}}